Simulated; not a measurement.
{"formula": "SnO2", "space_group": "P4_2/mnm", "property": "self-trapping of a carrier as a small polaron", "of": {"carrier": "electron"}, "method": {"name": "r²SCAN supercell at one k-point, searched from several distortions in PBEsol, with the carrier's self-interaction avoided by taking its energy from an orbital of the distorted, neutral cell and its forces from a run with a twentieth of it", "program": "VASP 6.6.1, with our DFT code for the permittivities", "known_error": "In 34 cases in oxides and halides, of which only three were free holes, it agreed with measurement on whether a carrier traps itself."}, "notes": ["A starting distortion around a single atom was calculated for Sn, and for no other element.", "The values leave out spin–orbit coupling.", "The remaining notes are on the crystal's structure and ground state.", "The gap of an oxide of Zn, Cd, In or tetravalent Sn in r²SCAN is often half the real one."], "values": {"trapping_energy_eV": 0.0}, "structure": {"cell": {"a": 4.76, "c": 3.201}, "sites": [["Sn", "2a", 0, 0, 0], ["O", "4f", 0.3059, 0.3059, 0]], "relaxed_in": "r²SCAN", "starting_structure": "a calculated one from the Materials Project"}, "ground_state": {"method": "r²SCAN", "program": "our DFT code", "energy_above_hull_meV_per_atom": 0, "magnetic_order": "none"}, "notes_on_the_results": {"notes": ["The supercell has 72 atoms, and its images lie 9.5 Å apart. In that cell, at one mean-value k-point, away from Γ, VASP relaxed two starting distortions with PBEsol, in which none bound the electron, and then the likeliest of them with r²SCAN. In r²SCAN, at that k-point, the undistorted cell's lowest empty orbital is 54% on Sn and 46% on O, counting only what lies within spheres about the atoms, which would miss much of it if it is s-like.", "No self-trapped electron was found. From the likeliest starting structure it spread too far to count as localised in both functionals, even when the forces that it exerts on the atoms were artificially increased. So the trapping energy is given as 0. A large polaron, wider than the cell, isn't ruled out.", "The remaining notes are on the crystal's structure and ground state.", "The crystal's relaxation began in space group Pnnm with 6 atoms in the primitive cell, and ended within 0.03 Å of the higher symmetry of space group P4_2/mnm."]}, "run_times": {"this_property": ["Our DFT code, r²SCAN single point (6 atoms, 175 k-points): 5 s on 4 vCPUs (AMD EPYC).", "Our DFT code, r²SCAN DFPT Γ-point phonons, permittivity and Born charges with their ground state (6 atoms, 192 k-points, further k-points of its own for the field's response): 42 s on 4 vCPUs (AMD EPYC).", "pydefect, finite-size charge corrections: 3 s on 4 vCPUs (AMD EPYC)."]}}